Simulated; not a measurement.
{"formula": "Rb2HgPtBr6", "space_group": "Fm-3m", "property": "relaxed structure and formation energy", "method": {"name": "r²SCAN+rVV10", "program": "dft"}, "notes": ["A learned potential took the relaxation's first steps, and DFT finished it. No distortion of lower symmetry was looked for, except any that an order of spins or orbitals brings, so the crystal may be unstable against one.", "The values with spin–orbit coupling rest on a further run, with no atom moved. All the others leave it out.", "The hull is built from a list of measured and predicted phases of these elements, in the same method. Most of those were relaxed by a learned potential and then loosely by DFT, which in a few left the potential's cell as it was.", "In our tests the cohesive energies of 22 transition metals missed by 0.4 eV per atom on average, and a compound carries its elements' errors in proportion.", "The formation energy is relative to bcc Rb, solid Hg, fcc Pt and solid Br₂.", "Our list of phases has no other structure of this formula, so none was compared."], "caution": "Some of these results are doubtful; see the notes after them.", "structure": {"cell": {"a": 10.815}, "sites": [["Rb", "8c", 0.25, 0.25, 0.25], ["Hg", "4a", 0, 0, 0], ["Pt", "4b", 0.5, 0.5, 0.5], ["Br", "24e", 0.2661, 0, 0]], "relaxed_in": "r²SCAN+rVV10", "before_relaxation": {"source": "a calculated one from the Alexandria database", "space_group": "Fm-3m", "cell": {"a": 11.116}, "sites": [["Rb", "8c", 0.25, 0.25, 0.25], ["Hg", "4a", 0, 0, 0], ["Pt", "4b", 0.5, 0.5, 0.5], ["Br", "24e", 0.2708, 0, 0]]}}, "values": {"formation_energy_eV_per_atom": -1.036, "energy_above_hull_meV_per_atom": 77, "cohesive_energy_eV_per_atom": 2.78, "band_gap_eV": 0.0, "states_at_fermi_level_per_eV_per_atom": 0.06, "unenhanced_sommerfeld_coefficient_mJ_per_K2_per_mol_of_atoms": 0.14, "density_g_per_cm3": 5.49, "volume_Å3_per_atom": 31.62, "magnetic_order": "none", "formation_energy_with_spin_orbit_eV_per_atom": -1.026, "band_gap_with_spin_orbit_eV": 0.0, "states_at_fermi_level_with_spin_orbit_per_eV_per_atom": 0.04, "dimensions_of_bonding": 3, "is_polar": false, "nearest_neighbours_Å": {"Pt–Br": 2.53, "Hg–Br": 2.88, "Rb–Br": 3.83}, "neighbours": {"Rb": "12 Br at 3.83 Å [RbBr₁₂ cuboctahedron]", "Hg": "6 Br at 2.88 Å [HgBr₆ octahedron]", "Pt": "6 Br at 2.53 Å [PtBr₆ octahedron]", "Br": "1 Pt at 2.53 Å, 1 Hg at 2.88 Å (Pt–Br–Hg 180°) and 4 Rb at 3.83 Å"}, "lowest_mixture_of_other_formulas": [{"formula": "RbHgBr3", "space_group": "Pnma", "share_of_atoms": 0.5, "formation_energy_eV_per_atom": -1.157, "structure_is_by_analogy": true}, {"formula": "Rb2PtBr6", "space_group": "Fm-3m", "share_of_atoms": 0.45, "formation_energy_eV_per_atom": -1.187, "structure_is_by_analogy": true}, {"formula": "Pt", "share_of_atoms": 0.05}], "energy_above_that_mixture_meV_per_atom": 77}, "notes_on_the_results": {"notes": ["The states at the Fermi level are averaged over about 0.1 eV. Its bands overlap so little that this average may be what gives it most of them, so they and the Sommerfeld coefficient are only rough.", "Through its 6 Br, Hg shares corners with 6 Pt. Through its 6 Br, Pt shares corners with 6 Hg. That count leaves out Rb.", "No lower state came from starting with parallel spins.", "It has no gap, as the valence and conduction bands overlap, by at least 0.16 eV.", "With spin–orbit coupling it has no gap, as the valence and conduction bands overlap by at least 0.10 eV. Without it there is none, as they overlap by at least 0.16 eV. The two overlaps come from different k-points, so a change in them needn't all be the coupling's.", "Its bands, in r²SCAN+rVV10, touch or overlap only slightly, and that functional can close a real gap."], "on_the_method": {"known_error": "On compounds with a large volume per atom in our tests, it missed measured formation enthalpies by 0.06 eV per atom and volumes by 1.7% on average. Its competing phases and elements may have used any of our builds. Put on one zero, their energies agreed within 0.13 meV per atom in nine of ten, but about one magnetic run in fifty ended in another state."}}, "run_times": {"relaxation_and_ground_state": ["The learned potential PET-MAD, first guess at the structure, which DFT may not use (10 atoms): 19 s on 4 vCPUs (Intel Xeon).", "r²SCAN+rVV10 single point, 5 runs (10 atoms): from 9 s (4×4×4 k-mesh, light settings) to 14 s (7×7×7 k-mesh) on 4 vCPUs (Intel Xeon), summing to 60 s.", "r²SCAN+rVV10 relaxation (10 atoms, 4×4×4 k-mesh, 5 steps): 21 s on 4 vCPUs (Intel Xeon).", "r²SCAN+rVV10 relaxation (10 atoms, 5×5×5 k-mesh, 4 steps): 9 s on 16 vCPUs (Intel Xeon).", "r²SCAN+rVV10 single point with band energies, 2 runs (10 atoms, 5×5×5 k-mesh): 7 s (bands at 47 k-points) and 10 s (bands at 110 k-points) on 16 vCPUs (Intel Xeon).", "r²SCAN+rVV10 single point with band energies, 2 runs (10 atoms, 5×5×5 k-mesh): 13 s (bands at 7 k-points) and 15 s (bands at 18 k-points) on 4 vCPUs (Intel Xeon).", "r²SCAN+rVV10 single point with density of states (10 atoms, 4×4×4 k-mesh, 8×8×8 k-mesh for the density of states): 19 s on 4 vCPUs (Intel Xeon).", "r²SCAN+rVV10+SOC single point with density of states (10 atoms, 4×4×4 k-mesh, 8×8×8 k-mesh for the density of states): 43 s on 16 vCPUs (Intel Xeon).", "r²SCAN+rVV10+SOC single point with band energies (10 atoms, 4×4×4 k-mesh, bands at 9 k-points): 9 s on 16 vCPUs (Intel Xeon).", "Together these used 31 vCPU-minutes."]}}